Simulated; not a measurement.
{"formula": "IrSbS", "space_group": "Pbca", "property": "point defect", "of": {"defect": "F on S's site"}, "method": {"name": "r²SCAN supercell at one k-point, searched from several starting structures in PBEsol, corrected for its size, and set against HSE06's band edges", "program": "VASP 6.6.1, with our DFT code for the band edges and the permittivity, and pydefect 0.10.1 for the correction"}, "notes": ["Charges from +1 to −1 were calculated, in a supercell of 96 atoms whose images lie 12.3 Å apart. There, at one mean-value k-point, away from Γ, VASP relaxed eleven defect structures with PBEsol, and then, with r²SCAN, the best at each charge that the defect held. A relaxation stops, often at its first step in the second functional, once it is predicted to gain under 4 meV more in the first or 8 meV in the second, and that gain is counted. One that runs out of steps may have up to 50 meV left. The size correction (after Kumagai and Oba) uses a static permittivity of 17.3 to 19.3 by axis.", "F₂ is taken as no richer than at 1000 K and 1 bar, and all else is at 0 K.", "Only the nearest neighbours are listed, so longer bonds may be left out.", "The remaining notes are on the crystal's structure and ground state.", "The gap in r²SCAN is typically 20 to 30% too narrow, by our tests."], "caution": "Some of these results are doubtful; see the notes after them.", "values": {"host_band_gap_eV": 2.08, "stable_charges": [1, 0], "further_charges_may_be_stable": true, "transition_levels": [{"charges": "+1/0", "above_valence_band_eV": 1.31, "below_conduction_band_eV": 0.77}], "formation_energy_with_fermi_level_at_valence_band_top_eV": {"+1": 0.66, "0": 1.97}, "formation_energy_with_fermi_level_in_mid_gap_eV": 1.7, "growth_for_these_energies": {"favours_the_defect": "most", "chemical_potentials_from_elements_at_0_K_eV": {"F": -3.09, "S": -1.1}, "in_equilibrium_with": ["elemental Ir", "solid IrSb₂ from the Materials Project", "solid SbF₃ from the Materials Project"]}, "unpaired_electrons": {"+1": 0, "0": 1}, "capture_of_a_carrier": {"charge_before": 0, "captures": "hole", "zero_phonon_line_eV": 1.31, "relaxation_energy_eV": 0.1, "mean_phonon_energy_meV": null, "huang_rhys_factor": null, "classical_barrier_to_nonradiative_capture_eV": null, "emission_peak_if_radiative_eV": 1.21, "emission_width_at_300_K_eV": 0.17}}, "structure": {"cell": {"a": 6.074, "b": 6.159, "c": 12.189}, "sites": [["Ir", "8c", 0.0102, 0.1755, 0.1202], ["Sb", "8c", 0.118, 0.061, 0.3203], ["S", "8c", 0.1226, 0.6905, 0.5675]], "relaxed_in": "r²SCAN", "starting_structure": "a guess, made by putting other elements into another crystal's structure, and relaxing or resizing it with learned potentials"}, "ground_state": {"method": "r²SCAN", "program": "our DFT code", "energy_above_hull_meV_per_atom": 0, "magnetic_order": "none"}, "notes_on_the_results": {"notes": ["Aligned by the mean electrostatic potential, HSE06's valence-band top lies 0.47 eV below r²SCAN's, and its conduction-band bottom 0.20 eV above r²SCAN's, whose gap is 1.42 eV with the supercell's settings. These values leave out spin–orbit coupling, which hardly changes the ground state's gap. Unless it is said below, a deep level stays put while those edges move, so its depth changes by that edge's shift.", "It isn't clear whether one of its orbitals shifts with a band edge from r²SCAN to HSE06, which leaves its acceptor level (between 1.77 and 2.08 eV above the valence-band top) unsettled.", "At a charge of +1, it has 1 Sb at 2.13 Å and 1 Ir at 2.61 Å, where S had 3 Ir at 2.43 to 2.46 Å and 1 Sb at 2.52 Å (of which 2 Ir are now 2.66 Å away), and lies 0.4 Å off the site. At a charge of 0, with one unpaired electron and 42% of the atoms' spin on two Ir, it has 1 Sb at 2.09 Å and 1 Ir at 2.49 Å, where S had 3 Ir at 2.43 to 2.46 Å and 1 Sb at 2.52 Å (of which 2 Ir are now 2.68 to 2.89 Å away), and lies 0.5 Å off the site.", "At a charge of 0 the defect can capture a hole from the valence-band top, which frees 1.31 eV. The atoms then move, by 1.6 amu^½ Å in mass-weighted distance, and give 0.10 eV to phonons, so the emission peaks at 1.21 eV. Of that relaxation, 0.03 eV is the correction for the cell's size, mostly for the ions' polarisation beyond it. The motion and its forces are only those within the cell. They relax too little within the cell for the phonons' energy to be told from noise, but by a classical estimate the band is 0.17 eV wide at half its height at 300 K. As it came, that energy is 27 meV, for a Huang–Rhys factor of 3.7, which is only for information. The two states' parabolas cross 3.7 eV up, which is the classical barrier to capture without light. Any error in HSE06's gap passes into these energies. With so little relaxation the barrier can't be told from noise either. In our tests in GaN, this method's emission peaks were 0.15 to 0.9 eV too low.", "This method has missed carriers that trap themselves on low-spin Co in its oxides, so it may miss one on Ir here, and a level near a band edge may in truth be deeper. At a charge of −1 the extra electrons spread widely from each of the search's usual starting structures that settled in PBEsol, whose conduction band lies too low. So four distorted starting structures were relaxed again at a k-point where that band lies 0.15 eV higher. None gave a settled structure with those electrons localised in the gap. A DX centre isn't ruled out.", "These further numbers aren't settled. A state at a charge of −1 isn't counted, since a carrier is too loosely held for this method to be trusted on its energy. If it is counted, then by r²SCAN's own states, at +1, 0 and −1, (0/−1) lies 0.12 eV below the conduction-band bottom. A carrier in a wide orbital is counted from its band edge there, and moves with it from r²SCAN to HSE06. The energy of so spread an electron depends on the cell. At its one k-point, the perfect crystal's lowest empty level lies 0.09 eV above the conduction-band bottom.", "Another form of this crystal is 4 meV per atom lower, so this one may be unstable to a distortion that this supercell can't hold."], "on_the_method": {"known_error": "Twenty donors' levels were 0.15 eV from measured ones on average, but the seven deeper than 0.1 eV were 0.4 off and the worst 1.4; formation energies were 0.5 eV off for Schottky and Frenkel pairs, nearly all in halides, and a like calculation of neutral oxygen vacancies was 0.8 eV off."}}, "run_times": {"this_property": ["Our DFT code, r²SCAN single point (24 atoms, 24 k-points): 16 s on 4 vCPUs (AMD EPYC).", "Our DFT code, HSE06 single point with band energies (24 atoms, 75 k-points, bands at 6 k-points): 7.0 min on 32 vCPUs (AMD EPYC).", "Our DFT code, r²SCAN single point with band energies (24 atoms, 75 k-points, bands at 4 k-points): 9 s on 16 vCPUs (AMD EPYC).", "Our DFT code, r²SCAN DFPT Γ-point phonons, permittivity and Born charges with their ground state (24 atoms, 48 k-points, further k-points of its own for the field's response): 2.7 min on 16 vCPUs (AMD EPYC).", "pydefect, finite-size charge corrections, 12 runs: 2 to 3 s each on 4 vCPUs, summing to 25 s.", "Its runs, timed or not, include those on the perfect crystal, and any on an element, but not those behind its hull of competing phases."]}}